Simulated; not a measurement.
{"formula": "MnGaGe", "space_group": "P4/nmm", "property": "relaxed structure and formation energy", "method": {"name": "r²SCAN", "program": "dft", "known_error": "On magnetic metals in our tests, it missed measured formation enthalpies by 0.08 eV per atom and volumes by 2% on average."}, "notes": ["A learned potential took the relaxation's first steps, and DFT finished it. No distortion of lower symmetry was looked for, except any that an order of spins or orbitals brings, so the crystal may be unstable against one.", "The hull is built from a list of measured and predicted phases of these elements, in the same method. Most of those were relaxed by a learned potential and then loosely by DFT, which in a few left the potential's cell as it was.", "In our tests the cohesive energies of 22 transition metals missed by 0.4 eV per atom on average, and a compound carries its elements' errors in proportion.", "The states at the Fermi level are averaged over about 0.1 eV.", "Our list of phases has no other structure of this formula, so none was compared.", "r²SCAN can give a metal moments that are too large, or that the real one lacks, and can choose the wrong order.", "r²SCAN's large moments on Mn made several metals' volumes over 5% too large in our tests."], "values": {"formation_energy_eV_per_atom": -0.116, "energy_above_hull_meV_per_atom": 41, "cohesive_energy_eV_per_atom": 3.43, "band_gap_eV": 0.0, "states_at_fermi_level_per_eV_per_atom": 0.43, "unenhanced_sommerfeld_coefficient_mJ_per_K2_per_mol_of_atoms": 1.02, "density_g_per_cm3": 6.75, "volume_Å3_per_atom": 16.18, "magnetic_order": "antiferromagnetic", "kind_of_order_is_decided_in_this_method": true, "net_moment_μB_per_formula_unit": 0.0, "dimensions_of_bonding": 3, "is_polar": false, "nearest_neighbours_Å": {"Ga–Ge": 2.5, "Mn–Ge": 2.61}, "neighbours": {"Mn": "4 Ge at 2.61 Å, 4 Ga at 2.69 Å and 4 Mn at 2.87 Å [cuboctahedron]", "Ga": "5 Ge (1 at 2.50 and 4 at 2.87 Å) and 4 Mn at 2.69 Å", "Ge": "5 Ga (1 at 2.50 and 4 at 2.87 Å) and 4 Mn at 2.61 Å"}, "shortest_distances_of_other_pairs_Å": {"Ga–Ga": 3.72, "Ge–Ge": 3.89}, "lowest_mixture_of_other_formulas": [{"formula": "MnGa", "space_group": "P4/mmm", "share_of_atoms": 0.667, "formation_energy_eV_per_atom": -0.236, "structure_is_from": "the Materials Project"}, {"formula": "Ge", "share_of_atoms": 0.333}], "energy_above_that_mixture_meV_per_atom": 41}, "measured": ["The measured magnetic order is ferromagnetic, at 4.2 K, by magnetic measurements (Street et al., Journal of Applied Physics, 1973).", "The measured net moment is 1.66 μB per formula unit, at 4.2 K, from the saturation magnetisation (Street et al., Journal of Applied Physics, 1973).", "The measured Curie temperature is 458 K, by magnetic measurements (Street et al., Journal of Applied Physics, 1973).", "The measured direction of the moments is along c (Street et al., Journal of Applied Physics, 1973).", "A real order can be non-collinear, or repeat over a longer distance than any of the few arrangements that are calculated.", "A measured moment includes the orbital part, which a calculation without spin–orbit coupling leaves out.", "Measured: saturation moment per atom 0.5533 μB (4.2 K, saturation magnetization).", "Measured: saturation moment per atom 0.553 μB (Cu2Sb type)."], "structure": {"origin_choice": 2, "cell": {"a": 4.055, "c": 5.904}, "sites": [["Mn", "2a", 0.75, 0.25, 0], ["Ga", "2c", 0.25, 0.25, 0.2995], ["Ge", "2c", 0.25, 0.25, 0.7227]], "relaxed_in": "r²SCAN", "before_relaxation": {"source": "a calculated one from the Materials Project", "space_group": "P4/nmm", "origin_choice": 2, "cell": {"a": 3.946, "c": 5.911}, "sites": [["Mn", "2a", 0.75, 0.25, 0], ["Ga", "2c", 0.25, 0.25, 0.2962], ["Ge", "2c", 0.25, 0.25, 0.7191]]}}, "notes_on_the_results": {"notes": ["The formation energy is relative to antiferromagnetic δ-Mn (lower in r²SCAN than its usual form), α-Ga and diamond Ge.", "The relaxed crystal is itself among the listed phases, one from the Materials Project, and the Materials Project or the COD lists a sample in its space group."]}, "run_times": {"relaxation_and_ground_state": ["r²SCAN single point, 12 runs (spin-polarised): from 21 s (6 atoms, 96 k-points) to 74 s (6 atoms, 864 k-points) on 4 vCPUs (Intel Xeon), summing to 7.4 min.", "r²SCAN single point, 3 runs (12 atoms, spin-polarised): from 13 s (180 k-points, light settings) to 47 s (432 k-points) on 16 vCPUs, summing to 77 s.", "r²SCAN relaxation (6 atoms, 392 k-points, spin-polarised, 12 steps): 3.6 min on 4 vCPUs (Intel Xeon).", "r²SCAN relaxation, 3 runs (spin-polarised): from 27 s (6 atoms, 392 k-points, 4 steps) to 2.3 min (12 atoms, 200 k-points, 7 steps) on 16 vCPUs, summing to 4.7 min.", "r²SCAN single point with band energies (6 atoms, 864 k-points, bands at 205 k-points, spin-polarised): 29 s on 16 vCPUs (Intel Xeon).", "Together these used 2.5 vCPU-hours."]}}